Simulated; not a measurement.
{"film": "Ni", "face": "Ni(111)", "precursor": "Ni(acac)2", "co_reactants": ["Si2H6"], "abbreviations": {"Hacac": "acetylacetone (enol), C5H8O2", "acac": "acetylacetonate, C5H7O2"}, "about": "A calculated cycle of thermal atomic layer deposition (ALD), in growth on one face of the film itself, so it says nothing of nucleation on another material. Its values are calculated, and use a measurement only where they say so. The precursor and the process may never have been tried, and volatility wasn't calculated. * marks an adsorbed species, (g) a gas and (s) a solid. Formulas show which atoms are joined, and no multiple bonds.", "caveat": "In rev-vdW-DF2's tests of this slab with Cl, CO and an adatom, a finer k-mesh than the energies' moved an energy of adsorption by up to 0.01 eV (0.8%), a wider cell (where the site was the same) by 0.007 eV (0.4%), and more held layers by 0.01 eV (0.6%), where the percentages are of those energies' mean size. r²SCAN+rVV10 makes the clean slab a stronger magnet than rev-vdW-DF2 does (0.81 μB an atom against 0.65), and can stand apart on it: counted from CH₄ and H₂, it puts a C atom 0.48 eV higher, against at most 0.13 on the pure metals without spin.", "series": ["Thermal ALD on Ni(111) with Si2H6, in which the metal's precursor changes", "Thermal ALD on Ni(111) from Ni(acac)2, in which the co-reactant changes", "Thermal ALD from Ni(acac)2 and Si2H6, in which the film or its face changes"], "conditions": "Ni(acac)2 at 10 Pa for 2 s, then Si2H6 at 100 Pa for 10 s, each followed by 5 s in vacuum.", "method": {"slab": "The slab was cut from the crystal at rev-vdW-DF2's lattice (a = 3.497 Å), and is 6.1 Å thick, with its lowest 50% of atoms held. It's a magnet in rev-vdW-DF2, with up to 0.7 μB on an atom, and the learned potentials that proposed its structures take no spin.", "dft": "Plane-wave PAW DFT in our DFT code. Each adsorbed fragment and each step was calculated alone on a slab about 11 to 14 Å wide. Learned potentials proposed poses and paths, and rev-vdW-DF2 gave the structures and the adsorbates' harmonic vibrations. r²SCAN+rVV10, optB88-vdW and RPBE are single points on those. optB88-vdW is close kin to rev-vdW-DF2, so their agreement shows little. RPBE has no dispersion, and can leave a molecule unbound on those structures, which acts as a false barrier to its landing, so its kinetics means little for bulky precursors.", "network": "The steps were listed by rule: the loss of each ligand, the scissions of small fragments, chosen transfers of H and of ligands, and the ways to volatile products. A step outside that list may be faster. A metal complex or silane that any of our cycles doses is taken only in the pose in which it lands, even where a step makes it on the face. Some have a form that is lower by 0.2 to about 2 eV, so such a step can be far too slow. A larger ligand breaks down only by the one or two routes that a rough search with the learned potential PET-MAD found easiest, and takes H in one order. That choice matters: for one Ru precursor, adding other cycles' carbon fragments cut the growth 7 to 600 times, and the precursor's own deposition thousands of times.", "rates": "Harmonic transition-state theory, on the adsorbates' own modes less a saddle's lowest, with those under 50 cm⁻¹ raised to that, and ideal gases with their full entropy. There's no tunnelling, and equivalent paths count once. Diffusion and a molecule's landing in its adsorbed state are assumed to have no barrier. An atom joins or leaves a solid, with no barrier, as a bare adatom. On a flat face a lone one usually lies well above the solid, so the last ligand may leave more easily at a real step or island. A metal atom can also do so with one of the face's O, as at a kink, and in a further run with one halogen. Either can give etching, which may or may not be real. Where DFT's layers of a compound film's own elements, or of Al or Zn, gather into islands, atoms also pass straight between those and the solids, which can speed etching as well as growth, though a step's values are a lone adatom's. Other atoms first have to leave theirs.", "simulation": "Our own mean-field rate equations, with 15 sites a nm² and nothing fitted to measurements, ran from the clean face for up to 100 cycles. Residues can go on building up for thousands, so even a growth that isn't marked as still changing may later fall, or stop. By-products never return, one with a metal, Si or B but no C or H leaves no faster than its vapour pressure in that functional allows (where it isn't also a reactant, and the calculated solids and 100 Pa of O2 can make it up; RPBE's is often many powers of ten above the others', and can give false etching), and the face keeps its structure. In a cycle, residues stay on top and block the face, and a solid that their chemical potentials favour is only noted. The precursor was also run by itself, on the steps that all its cycles on this face share, and once more with its metal's carbides, nitrides, oxides and phosphides free to grow and one atomic layer of the film within reach. Any carbon of its own can also become graphite, with no barrier, in a third such run, and in no other. In those three its own O, and its N except on a nitride, are crowded as its other fragments are. No other solid has a surface of its own, so the model can miss the growth of an oxide that ends a real window. The cycles ended sooner only where they repeated exactly, or were very slow to integrate. Any others are marked as still changing if their deposit varied by over 5% plus 0.005 atoms a nm² in the last 30, unless they swing. A swing's mean can depend on the time steps. Si or B that nothing takes up stays adsorbed, so its dose limits itself by assumption. Bare foreign adatoms that are under 1e-20 a site name no solid, unless the face also holds islands of them, or bare carbon chains.", "crowding": "A fragment's binding weakens as in DFT's layers of it, or of one with the same two or more atoms other than H, and steeply beyond the densest, which a small cell can make too sharp for a large ligand. Any other, and NH3, is raised by the layer's spreading pressure times its van der Waals footprint, and if it's volatile by at most its binding. Any attraction in DFT's layers is left out, unless single atoms gather into islands. A gas with a calculated vapour pressure counts as volatile above 1e-4 Pa, a sharp switch that can itself start or stop the growth. Only this cycle's own layers lend their curves, so another cycle on this face may crowd the same fragment differently. A molecule that may lie on top of the layer takes almost no room, so one that evaporates slowly can pile up past a layer. A metal complex's saddle is raised as its reactants are, and any other by the mean of its two sides. There are no hydrogen bonds between unlike species, so NH3 and H2O are hindered too much. In 5678 of our rev-vdW-DF2 calculations of a fragment or a saddle in a layer of another, made after this rule was chosen, the mean rise was 0.52 eV, and 0.80 eV by this rule, whose mean error was 0.50 eV (77% of the rises' mean size). 40% of those layers were of O, CO, Cl or F, and 75% on pure metals. A full layer can jam, since a step's products need their whole size in it, which can give a false lack of growth. Growth can be very sensitive to those sizes: making one residue 7% smaller cut one cycle's a hundredfold, and giving fragments that differ only in H their own sizes, in place of one, moved some onsets by over 200 K, in several functionals alike. The model also assumes that H crowds only H, that bare metal atoms crowd only each other, that a co-reactant's own O, N, halogen, Si, B, Al or Zn species crowd only each other (but for O beside a halide or oxide precursor), and that all the rest crowd each other. In DFT's layers those groups do crowd each other. The assumption stands in for a real layer's defects and for reactions on top of it, so the groups' amounts can add up to more than a real face holds. One further run has a single group. Where a layer was calculated in two cells, and its lone fragment binds more strongly in the wider one than in the narrower, that gain is left out, as is any smaller repulsion."}, "checks_against_measurements": ["This model missed our pass mark against published processes (70% of each outcome right, and temperatures within 50 K, better than guessing their median and 75% in order). So did an earlier version, whose cases guided its changes. It ran at its own doses, on flat faces, and is fitted to no case, but wasn't built blind to any. Growth counted, self-limited or not, at any temperature that the paper tried, unless one foreign solid stayed favoured. The figures are rev-vdW-DF2's. Its new cases are too few for a pass. Of 6 processes that grew the metal, it grew it in 3, but all of those are just old cases with one more dose. In 6 that grew an oxide or a nitride, it grew no metal, but nothing else either. For 7 precursors, its temperatures of decomposition were a mean 219 K from the published ones (42% of the absolute temperature; +162 K with its sign), or 120 K (23%; +40 K) if their carbon can become graphite, against 85 K for guessing their median. Many of the published ones are only upper bounds, and one is disputed. On the old cases, which are no test of the changes, it grew the metal in 19 of the 24 that did (RPBE in 4, and rev-vdW-DF2 in 2 if every adsorbate crowds every other), and wrongly in 3 of the 11 that didn't. It was off by 78 K (16%; +58 K) in 18 lowest reported temperatures of growth, against 47 K for guessing, and by 267 K (50%; +255 K) in 8 of decomposition, or 126 K (24%; +37 K) with graphite, against 86 K. Temperatures outside 50 to 650 °C count as those ends, and without graphite 9 of the 15 precursors didn't decompose below 650 °C. Most of the processes that grew the metal burn the ligands of Ru, Rh or Ir, and none confirms the model's growth from a chloride, or of a silicide or an aluminide.", "The model also missed our pass mark on published processes for Co, Cu, Ni, Pt, W and four nitrides, with no silicide or aluminide among them. They were listed beforehand, but the model was then changed after runs on closely related cycles, and a few weren't calculated. In rev-vdW-DF2 it grew the metal in 13 of 15 that did (7 if every adsorbate crowds every other, and 4 in RPBE), though two of those were only a Cu precursor's own decomposition. The count stayed at 13 until more of nitrogen's steps were added, which made it 14, but that came after these results had been seen, so the gain is no test. It grew the metal in just 2 of 12 more that had been set aside as poorer tests. It grew a conducting nitride in 2 of 10 that did, and only from 450 °C. Of 28 that gave an oxide, another nitride or nothing, it wrongly grew the conductor in 11 (4 with that crowding), and nothing in 14. With O₂ or O₃ as the only co-reactant, all 12 processes of Co, Cu, Ni and W really gave oxides, but it gave the metal in 7. It was off by a mean 122 K (23% of the absolute temperature; +89 K with its sign) in 11 lowest reported temperatures of growth, most of all on the nitrides, against 79 K for guessing their median. In 11 temperatures of decomposition, many only bounds and none on Cu or Ni, it was off by 264 K (51%; +264 K), or 135 K (26%; +84 K) with graphite, against 66 K. Those figures count as 650 °C the 2 that didn't grow below that, and the 7 that didn't decompose (1 with graphite).", "Against the tabulated enthalpies of 26 whole reactions of 12 precursors (halides, carbonyls and RuO₄), for each molecule of precursor, the mean absolute error was 1.57 eV (47% of the mean size) in rev-vdW-DF2, 1.59 (47%) in r²SCAN+rVV10, 1.94 (57%) in optB88-vdW and 1.76 (52%) in RPBE. Every one was too far uphill in every method, so the methods' spread doesn't show this error. VASP repeated three of them in all but RPBE, and was a further 0.05 to 0.36 eV uphill (2% to 13% of the error). In rev-vdW-DF2, 93 differences between them of over 0.3 eV (5.1 on average) were 15% off, and 95% had the right sign. So rev-vdW-DF2 missed our pass mark (0.5 eV and 15%). For 3 that burn two precursors' ligands, the mean absolute error was 5.53 eV (8.9% of the mean size) in rev-vdW-DF2, 4.46 (7.1%) in r²SCAN+rVV10, 5.67 (9.1%) in optB88-vdW and 4.88 (7.8%) in RPBE. So rev-vdW-DF2 missed our pass mark (the same).", "Against 15 barriers of small molecules on Ru, Rh, Ir and NiAl, derived from measurements (three are those of functionals that match molecular beams, one of them RPBE), the mean absolute error was 0.41 eV (46% of the mean size) in rev-vdW-DF2, 0.50 (55%) in r²SCAN+rVV10, 0.35 (39%) in optB88-vdW and 0.16 (18%) in RPBE. On average rev-vdW-DF2 put the 7 from the gas 0.56 eV (77%) too low, the 5 splittings on the surface 0.29 eV (31%) too low and the 3 recombinations 0.28 eV (22%) too high. In rev-vdW-DF2, 29 differences between them of over 0.2 eV (0.87 on average) were 58% off, and 86% had the right sign. So rev-vdW-DF2 missed our pass mark (0.2 eV and 25%, with differences under 50% off and 85% right in sign). RPBE met it. Trends between faces are barely tested. No measured case had a halogen, a precursor or a large ligand, or was on Mo or a silicide.", "Against 9 binding energies of H, O and small molecules on Ru, Rh and Ir, derived from measurements, the mean absolute error was 0.33 eV (29% of the mean size) in rev-vdW-DF2, 0.49 (43%) in r²SCAN+rVV10, 0.33 (29%) in optB88-vdW and 0.29 (25%) in RPBE. In rev-vdW-DF2, all of them were too strong. RPBE's error is mostly that of NH₃ and two alkanes, which it binds too weakly or not at all. In rev-vdW-DF2, 7 differences between them of over 0.2 eV (0.61 on average) were 25% off, and 100% had the right sign. So rev-vdW-DF2 missed our pass mark (0.2 eV and 25%, with differences under 50% off and 85% right in sign). Trends between faces are barely tested. No measured case had a halogen, a precursor or a large ligand, or was on Mo or a compound."], "this_network": {"fragments": 59, "steps": {"with a saddle": 80, "with no saddle on their lowest proposed path": 2, "with an estimated top": 2, "dropped, since a fragment of theirs falls apart by itself": 3}, "layers": 14}, "how_steps_are_given": "Each functional's list is the reaction energy and the barrier (electronic, in eV), and log10 of the rate constant per second at 200, 300 and 400 °C. All are for the bare face, and count from reactants that lie apart, so crowding changes them. A rate is the constant times each reactant's coverage, and a landing's is for one site at its dose's pressure. The bonds and the prefactor are rev-vdW-DF2's, and the prefactor goes with the electronic barrier at 300 °C. The lists of fastest steps rank only scissions, chosen transfers and desorption, and not additions or most other reverse steps, which may be faster.", "cycle": {"simulation": "rev-vdW-DF2's at 400 °C", "outcome": "no growth of Ni, with solid SiC favoured", "route": "A closed route for one unit of film, which doesn't run at any useful rate. It's pieced together from the commonest steps in any of that simulation's cycles, with a preference for taking up a co-reactant and for ordinary by-products.", "net": {"reaction": "Ni(acac)2(g) + Si2H6(g) → Ni(s) + 2 SiH3OC(CH3)(CHC(CH3)(O))(g)", "electronic energy, and free energy at 200, 300 and 400 °C with each gas at 1 bar, in eV": {"rev-vdW-DF2": [-0.96, -1.02, -1.04, -1.05], "r²SCAN+rVV10": [-0.87, -0.93, -0.94, -0.96], "optB88-vdW": [-0.92, -0.97, -0.99, -1.01], "RPBE": [-0.56, -0.61, -0.63, -0.65]}, "agreement": "The functionals agree on the sign at 300 °C, where they differ by up to 0.41 eV, or 46% of its mean size.", "by_other_methods": {"about": "Enthalpy at 298 K, partly from measurement. The gases and the solid's free atoms are in each method, in Gaussians, with rev-vdW-DF2's vibrations. The atoms condense by their elements' measured enthalpies of sublimation (CRC Handbook, 2000), and a compound forms from its elements in rev-vdW-DF2. It has no spin–orbit coupling, whose lowering of a heavy atom would put deposition further downhill. No rate or simulation uses it. Against the tabulated enthalpies of 12 reductions of gaseous halides and oxides by H₂, the mean absolute error was 0.46 eV (20% of the mean size) in ωB97M-V, 0.55 (23%) in ωB97M(2) and 0.35 (15%) in CCSD(T). So ωB97M-V missed our pass mark (0.5 eV and 15%). On the 26 reactions by which the slabs' methods were checked, the mean absolute error was 0.72 eV (21% of the mean size) in ωB97M-V, 0.85 (25%) in ωB97M(2) and 0.32 (9.4%) in CCSD(T). On the 3 that burn ligands, the mean absolute error was 1.68 eV (2.7% of the mean size) in ωB97M-V, 1.68 (2.7%) in ωB97M(2) and 0.32 (2.1%) in CCSD(T) (on the 1 that gave a value). No scored case had Rh or Ir. The double hybrid ωB97M(2) can break down on Ni and Co complexes: it gives 4.0 eV for Ni(CO)4 → Ni + 4 CO, over twice CCSD(T)'s 1.9. No scored case had Co.", "enthalpy_at_25_°C_eV": {"CCSD(T)": -0.84, "ωB97M-V": -1.39, "ωB97M(2)": -0.63}}}, "doses": [{"dose": "Ni(acac)2", "sum": "Ni(acac)2(g) + 6 CHC* + 2 Si* → Ni(s) + 2 SiH3OC(CH3)(CHC(CH3)(O))(g) + 6 C2*", "steps": [{"step": "Ni(acac)2(g) → Ni(acac)2*", "rev-vdW-DF2": [-2.17, 0.0, 3.7, 3.7, 3.6], "r²SCAN+rVV10": [-2.93, 0.0, 3.7, 3.7, 3.6], "optB88-vdW": [-2.18, 0.0, 3.7, 3.7, 3.6], "RPBE": [1.53, 1.53, -20.2, -17.4, -15.4]}, {"step": "Ni(acac)2* → Ni(acac)* + acac*", "note": "Its lowest proposed path only rose, with no saddle, so the barrier is a lower bound for that path.", "rev-vdW-DF2": [0.31, 0.6, 7.4, 8.6, 9.4], "r²SCAN+rVV10": [0.21, 0.39, 9.7, 10.5, 11.1], "optB88-vdW": [0.26, 0.52, 8.3, 9.3, 10.0], "RPBE": [-0.87, 0.25, 11.2, 11.7, 12.1], "log10_prefactor": 13.9}, {"step": "Ni(acac)* → Ni* + acac*", "rev-vdW-DF2": [0.36, 0.71, 4.5, 5.6, 6.5], "r²SCAN+rVV10": [0.31, 0.67, 4.8, 6.0, 6.8], "optB88-vdW": [0.48, 0.82, 3.3, 4.7, 5.7], "RPBE": [1.34, 1.74, -6.5, -3.4, -1.2], "bonds_at_the_saddle": "Ni–O 2.44 Å", "log10_prefactor": 11.9}, {"step": "CHC* → C2* + H*", "times": "6", "rev-vdW-DF2": [0.51, 1.3, 1.0, 3.1, 4.7], "r²SCAN+rVV10": [0.42, 1.28, 1.2, 3.3, 4.8], "optB88-vdW": [0.53, 1.35, 0.4, 2.6, 4.2], "RPBE": [0.57, 1.35, 0.4, 2.7, 4.3], "bonds_at_the_saddle": "C–H 1.46 Å", "log10_prefactor": 14.5}, {"step": "Si* + H* → SiH*", "times": "2", "rev-vdW-DF2": [0.17, 0.76, 5.3, 6.7, 7.7], "r²SCAN+rVV10": [0.13, 0.72, 5.7, 7.0, 8.0], "optB88-vdW": [0.14, 0.73, 5.6, 7.0, 7.9], "RPBE": [0.06, 0.68, 6.1, 7.4, 8.3], "bonds_at_the_saddle": "Si–H 1.54 Å", "log10_prefactor": 13.4}, {"step": "acac* + SiH* → SiHOC(CH3)(CHC(CH3)(O))*", "times": "2", "rev-vdW-DF2": [-0.38, 0.37, 9.2, 9.8, 10.3], "r²SCAN+rVV10": [-0.28, 0.43, 8.6, 9.4, 9.9], "optB88-vdW": [-0.38, 0.32, 9.8, 10.3, 10.8], "RPBE": [-0.36, 0.35, 9.4, 10.1, 10.5], "bonds_at_the_saddle": "O–Si 2.38 Å", "log10_prefactor": 13.1}, {"step": "SiHOC(CH3)(CHC(CH3)(O))* + 2 H* → SiH3OC(CH3)(CHC(CH3)(O))*, with no saddle by assumption", "times": "2", "note": "Many starts of SiH3OC(CH3)(CHC(CH3)(O))* fell apart as they relaxed on the learned potential PET-MAD, so the simulation lets it split and rejoin with no saddle, beside any path that has one. DFT didn't test that.", "reaction_energy_eV": {"rev-vdW-DF2": 2.78, "r²SCAN+rVV10": 3.09, "optB88-vdW": 2.42, "RPBE": 1.28}}, {"step": "SiH3OC(CH3)(CHC(CH3)(O))* → SiH3OC(CH3)(CHC(CH3)(O))(g)", "times": "2", "rev-vdW-DF2": [0.81, 0.81, 9.2, 10.6, 11.5], "r²SCAN+rVV10": [0.98, 0.98, 7.4, 9.0, 10.2], "optB88-vdW": [0.94, 0.94, 7.8, 9.4, 10.5], "RPBE": [-0.1, 0.0, 13.0, 13.1, 13.1], "log10_prefactor": 17.7}, {"step": "Ni* → Ni(s)", "reaction_energy_eV": {"rev-vdW-DF2": -1.17, "r²SCAN+rVV10": -1.26, "optB88-vdW": -1.11, "RPBE": -1.05}}]}, {"dose": "Si2H6", "sum": "Si2H6(g) + 6 C2* → 6 CHC* + 2 Si*", "steps": [{"step": "Si2H6(g) → SiH2* + SiH* + 3 H*", "note": "No minimum was found for Si2H6*, whose pieces stand for it.", "rev-vdW-DF2": [-4.38, 0.0, 5.0, 5.0, 4.9], "r²SCAN+rVV10": [-4.53, 0.0, 5.0, 5.0, 4.9], "optB88-vdW": [-4.01, 0.0, 5.0, 5.0, 4.9], "RPBE": [-2.87, 0.0, 5.0, 5.0, 4.9]}, {"step": "SiH2* → SiH* + H*", "rev-vdW-DF2": [-0.33, 0.0, 13.0, 13.1, 13.1], "r²SCAN+rVV10": [-0.24, 0.04, 13.0, 13.1, 13.1], "optB88-vdW": [-0.32, 0.02, 13.0, 13.1, 13.1], "RPBE": [-0.28, 0.02, 13.0, 13.1, 13.1], "bonds_at_the_saddle": "Si–H 2.00 Å", "log10_prefactor": 13.1}, {"step": "SiH* → Si* + H*", "times": "2", "rev-vdW-DF2": [-0.17, 0.58, 7.3, 8.3, 9.0], "r²SCAN+rVV10": [-0.13, 0.59, 7.2, 8.2, 9.0], "optB88-vdW": [-0.14, 0.59, 7.2, 8.3, 9.0], "RPBE": [-0.06, 0.62, 6.9, 8.0, 8.7], "bonds_at_the_saddle": "Si–H 1.54 Å", "log10_prefactor": 13.4}, {"step": "C2* + H* → CHC*", "times": "6", "rev-vdW-DF2": [-0.51, 0.79, 5.5, 6.9, 7.9], "r²SCAN+rVV10": [-0.42, 0.86, 4.7, 6.3, 7.4], "optB88-vdW": [-0.53, 0.82, 5.1, 6.6, 7.6], "RPBE": [-0.57, 0.78, 5.6, 7.0, 7.9], "bonds_at_the_saddle": "C–H 1.46 Å", "log10_prefactor": 13.8}]}]}, "competing_reactions": {"fastest_steps_of_each_reactant_and_ligand": {"Ni(acac)2*": [{"step": "Ni(acac)2* → Ni(CH3C(O)CHC(CH2)O)(acac)* + H*", "rev-vdW-DF2": [-0.3, 0.44, 10.3, 10.9, 11.4], "r²SCAN+rVV10": [-0.62, 0.17, 13.0, 13.1, 13.1], "optB88-vdW": [-0.28, 0.49, 9.8, 10.5, 11.0], "RPBE": [-0.27, 0.43, 10.5, 11.1, 11.5], "bonds_at_the_saddle": "C–H 1.45 Å", "log10_prefactor": 14.8}, {"step": "Ni(acac)2* → Ni(acac)* + acac*", "values": "as above"}, {"step": "Ni(acac)2* + H* → Ni(acac)* + Hacac*", "note": "Its top is the highest of several saddles.", "rev-vdW-DF2": [0.78, 1.18, 0.7, 3.1, 4.9], "r²SCAN+rVV10": [0.92, 1.28, -0.3, 2.3, 4.2], "optB88-vdW": [0.71, 1.09, 1.6, 3.9, 5.5], "RPBE": [-0.58, 0.56, 7.3, 8.6, 9.5], "bonds_at_the_saddle": "Ni–O 2.45 Å, O–H 0.99 Å", "log10_prefactor": 13.6}, {"step": "Ni(acac)2* → Ni(acac)2(g)", "rev-vdW-DF2": [2.17, 2.17, -2.7, 1.5, 4.3], "r²SCAN+rVV10": [2.93, 2.93, -10.7, -5.2, -1.3], "optB88-vdW": [2.18, 2.18, -2.7, 1.4, 4.3], "RPBE": [-1.53, 0.0, 13.0, 13.1, 13.1], "log10_prefactor": 20.6}], "acac*": [{"step": "acac* → CH3C(O)CHC(CH2)O* + H*", "rev-vdW-DF2": [-0.05, 0.72, 7.3, 8.4, 9.2], "r²SCAN+rVV10": [-0.11, 0.85, 5.8, 7.2, 8.2], "optB88-vdW": [0.0, 0.74, 7.0, 8.2, 9.0], "RPBE": [0.05, 0.65, 7.9, 8.9, 9.7], "bonds_at_the_saddle": "C–H 1.47 Å", "log10_prefactor": 14.7}]}, "the_precursor_alone": {"about": "One dose and purge of the precursor on the clean face at 400 °C, in rev-vdW-DF2's simulation.", "gases_given_off_less_taken_up_per_nm2": {"H2(g)": 11, "CO(g)": 6.3, "Ni(acac)2(g)": -1.6, "CH2CO(g)": 0.056}, "left_on_each_nm2": {"C2*": 4.7, "C*": 0.093}, "one_of_its_routes": "Ni(acac)2(g) → Ni(s) + 4 CO(g) + 7 H2(g) + 3 C2*", "steps": [{"step": "Ni(acac)2(g) → Ni(acac)2*", "values": "as above"}, {"step": "Ni(acac)2* → Ni(CH3C(O)CHC(CH2)O)(acac)* + H*", "values": "as above"}, {"step": "Ni(CH3C(O)CHC(CH2)O)(acac)* → Ni(acac)* + CH3C(O)CHC(CH2)O*", "rev-vdW-DF2": [0.56, 0.98, 3.1, 5.0, 6.2], "r²SCAN+rVV10": [0.72, 1.06, 2.3, 4.2, 5.6], "optB88-vdW": [0.54, 0.96, 3.4, 5.2, 6.4], "RPBE": [-0.55, 0.63, 6.8, 8.0, 8.8], "bonds_at_the_saddle": "Ni–O 2.53 Å", "log10_prefactor": 13.6}, {"step": "Ni(acac)* → Ni(CH3C(O)CHC(CH2)O)* + H*", "rev-vdW-DF2": [-0.26, 0.46, 8.8, 9.4, 9.8], "r²SCAN+rVV10": [-0.41, 0.36, 9.8, 10.2, 10.5], "optB88-vdW": [-0.16, 0.6, 7.3, 8.1, 8.7], "RPBE": [0.6, 1.32, -0.3, 1.8, 3.3], "bonds_at_the_saddle": "C–H 1.45 Å", "log10_prefactor": 13.4}, {"step": "Ni(CH3C(O)CHC(CH2)O)* → Ni* + CH3C(O)CHC(CH2)O*", "rev-vdW-DF2": [0.57, 0.85, 4.1, 5.7, 6.8], "r²SCAN+rVV10": [0.6, 0.94, 3.2, 4.9, 6.1], "optB88-vdW": [0.65, 0.84, 4.2, 5.8, 6.8], "RPBE": [0.79, 0.92, 3.3, 5.0, 6.2], "bonds_at_the_saddle": "Ni–O 2.52 Å", "log10_prefactor": 13.1}, {"step": "CH3C(O)CHC(CH2)O* → CH2C(O)CHC(CH2)O* + H*", "times": "2", "rev-vdW-DF2": [-0.03, 0.59, 7.7, 8.6, 9.2], "r²SCAN+rVV10": [-0.01, 0.77, 5.8, 7.0, 7.9], "optB88-vdW": [0.06, 0.66, 7.0, 8.0, 8.7], "RPBE": [0.25, 0.73, 6.3, 7.4, 8.2], "bonds_at_the_saddle": "C–H 1.47 Å", "log10_prefactor": 13.8}, {"step": "CH2C(O)CHC(CH2)O* → CH2C(O)CHCO* + CH2*", "times": "2", "rev-vdW-DF2": [0.37, 0.98, 4.1, 5.8, 7.0], "r²SCAN+rVV10": [0.48, 1.06, 3.2, 5.1, 6.4], "optB88-vdW": [0.49, 1.02, 3.7, 5.4, 6.7], "RPBE": [0.43, 0.96, 4.3, 5.9, 7.1], "bonds_at_the_saddle": "C–C 2.04 Å", "log10_prefactor": 14.4}, {"step": "CH2C(O)CHCO* → CH2C(CH)O* + CO*", "times": "2", "rev-vdW-DF2": [-0.39, 0.61, 7.4, 8.5, 9.2], "r²SCAN+rVV10": [-0.12, 0.84, 4.9, 6.4, 7.5], "optB88-vdW": [-0.4, 0.62, 7.3, 8.4, 9.2], "RPBE": [-0.54, 0.52, 8.3, 9.2, 9.9], "bonds_at_the_saddle": "C–C 1.86 Å", "log10_prefactor": 13.8}, {"step": "CH2C(CH)O* → CH2CO* + CH*", "times": "2", "rev-vdW-DF2": [-0.19, 0.53, 8.0, 9.0, 9.7], "r²SCAN+rVV10": [0.01, 0.6, 7.3, 8.4, 9.2], "optB88-vdW": [-0.16, 0.54, 7.9, 8.9, 9.6], "RPBE": [-0.27, 0.49, 8.5, 9.4, 10.0], "bonds_at_the_saddle": "C–C 1.92 Å", "log10_prefactor": 13.7}, {"step": "CH2CO* → CHCO* + H*", "times": "2", "rev-vdW-DF2": [-0.42, 0.43, 10.0, 10.6, 11.0], "r²SCAN+rVV10": [-0.39, 0.49, 9.4, 10.1, 10.6], "optB88-vdW": [-0.33, 0.55, 8.8, 9.6, 10.2], "RPBE": [-0.35, 0.49, 9.4, 10.0, 10.5], "bonds_at_the_saddle": "C–H 1.39 Å", "log10_prefactor": 14.4}, {"step": "CHCO* → CO* + CH*", "times": "2", "rev-vdW-DF2": [-0.83, 0.31, 10.2, 10.8, 11.2], "r²SCAN+rVV10": [-0.58, 0.49, 8.3, 9.2, 9.8], "optB88-vdW": [-0.88, 0.3, 10.3, 10.9, 11.2], "RPBE": [-0.91, 0.24, 10.9, 11.4, 11.7], "bonds_at_the_saddle": "C–C 1.80 Å", "log10_prefactor": 13.5}, {"step": "CO* → CO(g)", "times": "4", "rev-vdW-DF2": [2.01, 2.01, -4.7, -1.1, 1.4], "r²SCAN+rVV10": [2.03, 2.03, -4.9, -1.3, 1.2], "optB88-vdW": [1.93, 1.93, -3.9, -0.4, 2.0], "RPBE": [1.48, 1.48, 1.0, 3.6, 5.4], "log10_prefactor": 16.5}, {"step": "CH2* → CH* + H*", "times": "2", "rev-vdW-DF2": [-0.38, 0.29, 10.8, 11.2, 11.5], "r²SCAN+rVV10": [-0.29, 0.35, 10.0, 10.6, 11.0], "optB88-vdW": [-0.36, 0.31, 10.5, 10.9, 11.3], "RPBE": [-0.33, 0.32, 10.4, 10.9, 11.3], "bonds_at_the_saddle": "C–H 1.67 Å", "log10_prefactor": 13.7}, {"step": "2 CH* → C2H2*", "times": "3", "rev-vdW-DF2": [-0.32, 0.75, 5.0, 6.5, 7.4], "r²SCAN+rVV10": [-0.52, 0.66, 6.0, 7.3, 8.1], "optB88-vdW": [-0.28, 0.78, 4.6, 6.1, 7.2], "RPBE": [-0.31, 0.78, 4.7, 6.2, 7.2], "bonds_at_the_saddle": "C–C 1.90 Å", "log10_prefactor": 13.0}, {"step": "C2H2* → CHC* + H*", "times": "3", "rev-vdW-DF2": [0.31, 1.13, 2.9, 4.8, 6.1], "r²SCAN+rVV10": [0.29, 1.13, 2.9, 4.8, 6.2], "optB88-vdW": [0.34, 1.17, 2.4, 4.4, 5.8], "RPBE": [0.39, 1.24, 1.7, 3.9, 5.3], "bonds_at_the_saddle": "C–H 1.77 Å", "log10_prefactor": 14.7}, {"step": "CHC* → C2* + H*", "times": "3", "values": "as above"}, {"step": "2 H* → H2*, with no saddle by assumption", "times": "7", "note": "Many starts of H2* fell apart as they relaxed on the learned potential PET-MAD, so the simulation lets it split and rejoin with no saddle, beside any path that has one. DFT didn't test that.", "reaction_energy_eV": {"rev-vdW-DF2": 0.82, "r²SCAN+rVV10": 0.85, "optB88-vdW": 0.79, "RPBE": 0.76}}, {"step": "H2* → H2(g)", "times": "7", "rev-vdW-DF2": [0.26, 0.26, 11.8, 12.2, 12.4], "r²SCAN+rVV10": [0.35, 0.35, 10.9, 11.4, 11.7], "optB88-vdW": [0.2, 0.2, 12.5, 12.7, 12.9], "RPBE": [0.0, 0.0, 13.0, 13.1, 13.1], "log10_prefactor": 14.4}, {"step": "Ni* → Ni(s)", "values": "as above"}]}, "by_thermodynamics": {"about": "Each reactant's most favourable overall reaction by itself or with the film, whatever its rate, among the calculated solids and this network's gases, by rev-vdW-DF2's free energy at 300 °C.", "Ni(acac)2": {"reaction": "Ni(acac)2(g) → Ni(s) + 9/2 C(s) + 2 CO2(g) + 7/2 CH4(g)", "electronic energy, and free energy at 200, 300 and 400 °C with each gas at 1 bar, in eV": {"rev-vdW-DF2": [-2.75, -5.83, -6.41, -6.97], "r²SCAN+rVV10": [-2.54, -5.63, -6.2, -6.77], "optB88-vdW": [-2.71, -5.79, -6.37, -6.93], "RPBE": [-3.05, -6.14, -6.71, -7.27]}, "agreement": "The functionals agree on the sign at 300 °C, where they differ by up to 0.51 eV, or 8% of its mean size."}, "Si2H6": {"reaction": "6 Ni(s) + Si2H6(g) → 2 Ni3Si(s) + 3 H2(g)", "electronic energy, and free energy at 200, 300 and 400 °C with each gas at 1 bar, in eV": {"rev-vdW-DF2": [-4.14, -5.17, -5.36, -5.56], "r²SCAN+rVV10": [-4.04, -5.07, -5.26, -5.46], "optB88-vdW": [-3.61, -4.63, -4.82, -5.02], "RPBE": [-3.56, -4.58, -4.77, -4.97]}, "agreement": "The functionals agree on the sign at 300 °C, where they differ by up to 0.59 eV, or 12% of its mean size."}}, "decomposition_in_the_gas": {"method": "Single points in Gaussian bases in our DFT code, on PBE0-D3(BJ) structures, for the single steps that a search with the learned potential OrbMol-v2 found likeliest. Saddles have transition-state theory's rates, and bonds that break without one a ceiling, from rejoining at every collision. The rates are for 10 Pa of the vapour in 100 Pa of N2, and are forward ones alone, so less is lost where the products rejoin. Surfaces, chains and routes of several steps aren't counted, and can be far faster. Against 5 measured rates of silanes' and aluminium alkyls' eliminations at high pressure, the rates were off by a mean factor of 18.1 in ωB97M-V, 19.8 in PBE0-D3(BJ) and 86.0 in r²SCAN-D4. As free-energy barriers, in ωB97M-V, 8 differences between them of over 0.2 eV (0.68 on average) were 29% off, and 100% had the right sign. So ωB97M-V missed our pass mark (tenfold, with differences under 50% off and 85% right in sign). No transition metal's rate was checked, nor the slowing at low pressure. These rates aren't in the simulation.", "Ni(acac)2": {"fastest_at_400_°C": "Ni(acac)2 → Ni(acac)(CH3) + CH3C(O)CHCO", "doubts": ["Some of these results are doubtful; see the notes after them."], "log10 of a ceiling on the calculated channels' forward rate per second at 200, 300 and 400 °C": {"ωB97M-V": [-10.2, -6.0, -3.0], "PBE0-D3(BJ)": [-9.4, -5.3, -2.4], "r²SCAN-D4": [-10.0, -4.3, -0.3], "ωB97M(2)": [-12.4, -6.2, -1.9], "CCSD(T)": [-10.5, -4.7, -0.6]}, "notes_on_the_results": {"doubts": ["The fastest channel, Ni(acac)2 → Ni(acac)(CH3) + CH3C(O)CHCO, needs a change of spin, so its real rate may be lower by many powers of ten.", "ωB97M-V's barrier of Ni(acac)2 → Ni(acac)(CH3) + CH3C(O)CHCO is 31 kJ/mol above CCSD(T)'s 192 (both electronic), so the main value is unsure."]}}, "Si2H6": {"fastest_at_400_°C": "Si2H6 → SiH4 + SiH2", "doubts": ["Some of these results are doubtful; see the notes after them."], "log10 of the calculated channels' forward rate per second at 200, 300 and 400 °C": {"ωB97M-V": [-7.6, -3.8, -1.2], "PBE0-D3(BJ)": [-9.8, -5.4, -2.5], "r²SCAN-D4": [-9.9, -5.5, -2.6], "ωB97M(2)": [-8.0, -4.1, -1.5], "CCSD(T)": [-8.0, -4.1, -1.5]}, "notes_on_the_results": {"doubts": ["This molecule is one of the check's. At 327 °C and high pressure, ωB97M-V's rate for single molecules is 25 times too fast."]}}}}, "simulated_growth": {"about": "Simulated every 25 °C. Growth is the metal's atoms a nm² in the last cycle, and counts from 0.15. It's unlimited, as in chemical vapour deposition, if it's over 30 or if a dose of the precursor by itself still deposits over a quarter as much after 200 to 1,900 s of it, on the shared steps, which lack any traps or routes that this cycle's add. That deposit may then still be changing, by tenfold or more. What one reactant deposits otherwise is named at about that share, and etching is a net loss of the metal. Such rates assume an endless supply of gas. Self-limited growth needn't be saturated, since the cycle may clear the residues that stop a reactant by itself. A window is where growth is self-limited, the metal's share of the deposit is within 9 at.% of the film's, the precursor doesn't go on depositing with its residues, and no foreign solid is named. One is named only if it's favoured at the end of every dose (in unlimited growth, of the precursor's), among the elements and the incomplete set of compounds, nearly all binary, that were calculated. The face also has to hold over one atom a nm² of each of its foreign elements, even if only in whole ligands, so a solid may be favoured within a window too. Of several, the one that gains most for each of its atoms is named, though another may be more stable. All four functionals put every checked deposition from a halide, a carbonyl or RuO4 too far uphill, by about half of its enthalpy's mean size, so a lack of growth, or etching, may be false even where they agree.", "doubt": "With no Hubbard U, rev-vdW-DF2 forms NiO from its elements with a static energy of -1.50 eV, 40% less in size than r²SCAN+rVV10's -2.51, so it may miss an oxide. The precursor's carbon has no sink in the model's main runs, so any that stays shuts the face, and limits the growth by assumption. A lack of deposition by the precursor alone, or a window's upper end, is therefore no sign that it's stable. In the other limit, if its carbon can also become graphite with no barrier, which may be too easy, the precursor alone first goes on depositing at 225 °C in rev-vdW-DF2. Only bare C atoms and chains become graphite, so any other fragments can jam the face, and delay that by over 100 K.", "rev-vdW-DF2": {"outcomes": {"50 to 650 °C": "no growth of Ni, with solid SiC favoured"}, "°C": [100, 150, 200, 250, 300, 350, 400], "Ni in a cycle": [0, 0, 0, 0, 0, 0, 0], "Ni from the precursor alone, with no sink for its carbon": [0, 0, 0, 0, 0, 0, 0], "Ni from the precursor alone, if its residues can form solids, and its carbon graphite, with no barrier": [0, 0, 0.069, 2.1, 30, 280, 1900], "C left in broken ligands by its first dose": [9.5, 9.5, 9.4, 9.0, 9.5, 9.5, 9.5], "at_400_°C_where_the_cycles_give_no_growth": {"left_on_each_nm2": {"Si*": 15, "C2*": 4.7, "C*": 0.094}, "most_limiting_step": "C2H2* → C2H2(g), in the dose and purge of Si2H6. Its barrier on the bare face is 2.83 eV. Made ten times faster both ways, it raises the growth a few cycles later from 9.7e-05 to 0.00064, the most of 18 tried that pile up no residue. Over the last 20 of 200 more cycles the mean growth is 0.00042 with that haste, and 5e-05 without."}}, "r²SCAN+rVV10": {"outcomes": {"50 to 650 °C": "no growth of Ni, with solid SiC favoured"}, "°C": [100, 150, 200, 250, 300, 350, 400], "Ni in a cycle": [0, 0, 0, 0, 0, 0, 0], "Ni from the precursor alone, with no sink for its carbon": [0, 0, 0, 0, 0, 0, 0], "Ni from the precursor alone, if its residues can form solids, and its carbon graphite, with no barrier": [0, 0.014, 0.41, 8.4, 110, 990, 6300], "C left in broken ligands by its first dose": [8.1, 9.5, 9.5, 9.5, 9.5, 9.5, 9.5], "at_400_°C_where_the_cycles_give_no_growth": {"left_on_each_nm2": {"Si*": 19, "C2*": 4.7, "C*": 0.058}, "most_limiting_step": "C2H2* → C2H2(g), in the dose and purge of Si2H6. Its barrier on the bare face is 2.99 eV. Made ten times faster both ways, it raises the growth a few cycles later from 1.8e-05 to 2.9e-05, the most of 3 tried that pile up no residue. Over the last 20 of 200 more cycles the mean growth is 0.00032 with that haste, and 8.5e-06 without."}}, "optB88-vdW": {"outcomes": {"50 to 650 °C": "no growth of Ni, with solid SiC favoured"}, "°C": [100, 150, 200, 250, 300, 350, 400], "Ni in a cycle": [0, 0, 0, 0, 0, 0, 0], "Ni from the precursor alone, with no sink for its carbon": [0, 0, 0, 0, 0, 0, 0], "Ni from the precursor alone, if its residues can form solids, and its carbon graphite, with no barrier": [0, 0.018, 0.35, 8.0, 100, 850, 5300], "C left in broken ligands by its first dose": [9.7, 9.5, 9.4, 9.4, 9.5, 9.5, 9.5], "at_400_°C_where_the_cycles_give_no_growth": {"left_on_each_nm2": {"Si*": 14, "C2*": 4.7, "C*": 0.14}, "most_limiting_step": "Ni(acac)2* → Ni(acac)* + acac*, in the dose and purge of Ni(acac)2. Its barrier on the bare face is 0.52 eV. Made ten times faster both ways, it raises the growth a few cycles later from 0.00023 to 0.00059, the most of 16 tried that pile up no residue. Over the last 20 of 200 more cycles the mean growth is 0.00062 with that haste, and 0.00022 without."}}, "RPBE": {"outcomes": {"50 to 150 °C": "no growth of Ni, with solid Ni2Si favoured", "175 °C": "no growth of Ni, with solid NiSi favoured", "200 °C": "no growth of Ni, with solid Ni2Si favoured", "225 °C": "no growth of Ni, with solid NiSi favoured", "250 °C": "no growth of Ni, with solid Ni3Si2 favoured", "275 °C": "no growth of Ni, with solid Ni2Si favoured", "300 °C": "no growth of Ni, with solid NiSi favoured", "325 °C": "no growth of Ni, with solid Ni3Si2 favoured", "350 °C": "no growth of Ni, with solid NiSi favoured", "375 °C": "no growth of Ni, with solid Ni3Si2 favoured", "400 °C": "no growth of Ni, with solid NiSi favoured", "425 °C": "no growth of Ni, with solid Ni3Si2 favoured", "450 to 475 °C": "no growth of Ni, with solid NiSi favoured", "500 °C": "no growth of Ni, with solid Ni3Si2 favoured", "525 °C": "no growth of Ni, with solid NiSi favoured", "550 °C": "no growth of Ni, with solid Ni3Si2 favoured", "575 °C": "no growth of Ni, with solid NiSi favoured", "600 °C": "no growth of Ni, with solid Ni3Si2 favoured", "625 to 650 °C": "no growth of Ni, with solid NiSi favoured"}, "°C": [100, 150, 200, 250, 300, 350, 400], "Ni in a cycle": [0, 0, 0, 0, 0, 0, 0], "Ni from the precursor alone, with no sink for its carbon": [0, 0, 0, 0, 0, 0, 0], "Ni from the precursor alone, if its residues can form solids, and its carbon graphite, with no barrier": [0, 0, 0, 0, 0, 0, 0], "C left in broken ligands by its first dose": [0, 0, 0, 0, 0, 0, 0], "at_400_°C_where_the_cycles_give_no_growth": {"left_on_each_nm2": {"Si*": 14}}}, "rev-vdW-DF2, if every adsorbate crowds every other": {"50 to 650 °C": "no growth of Ni, with solid Ni2Si favoured"}}, "one_simulated_cycle": {"about": "Cycle 100 of rev-vdW-DF2's simulation at 400 °C, on each nm². Only the largest amounts are given.", "doses": [{"dose": "Ni(acac)2", "gases_given_off_less_taken_up": {}, "left_after_its_purge": {"Si*": 15, "C2*": 4.7, "C*": 0.094}}, {"dose": "Si2H6", "gases_given_off_less_taken_up": {}, "left_after_its_purge": {"Si*": 15, "C2*": 4.7, "C*": 0.094}}]}, "simulated_window_up_to_400_°C": {"rev-vdW-DF2": "none", "r²SCAN+rVV10": "none", "optB88-vdW": "none", "RPBE": "none", "agreement": "No functional has one.", "rev-vdW-DF2, if every adsorbate crowds every other": "none"}}